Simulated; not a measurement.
{"formula": "SrGeMoO5", "space_group": "C2/c", "property": "altermagnetism and spin splitting", "method": {"name": "r²SCAN+U (U = 2.7 eV on Mo)", "program": "dft", "known_error": "Its classing of a given order agreed with a second analysis for all 137 antiferromagnets in our tests, so it is as sure as the calculated order and structure."}, "notes": ["The remaining notes are on the crystal's structure and ground state.", "The gap in r²SCAN+U may be too narrow, but a U on Mo or W can also open a gap in a crystal that is really a metal.", "r²SCAN+U can choose the wrong magnetic order, or give one to a crystal that really has none."], "structure": {"cell": {"a": 6.908, "b": 9.26, "c": 7.365, "beta": 114.06}, "sites": [["Sr", "4e", 0, 0.3316, 0.25], ["Ge", "4e", 0, 0.6861, 0.25], ["Mo", "4a", 0, 0, 0], ["O", "4e", 0, 0.0599, 0.25], ["O", "8f", 0.1027, 0.2111, 0.609], ["O", "8f", 0.188, 0.4335, 0.9153]], "relaxed_in": "r²SCAN+U (U = 2.7 eV on Mo)", "starting_structure": "a calculated one from the Alexandria database"}, "values": {"is_altermagnet": false, "largest_spin_moment_within_a_sphere_μB": 1.08, "best_other_order_less_best_altermagnet_meV_per_magnetic_atom": -116}, "ground_state": {"method": "r²SCAN+U", "program": "dft", "energy_above_hull_meV_per_atom": 0, "magnetic_order": "antiferromagnetic"}, "notes_on_the_results": {"notes": ["In the calculated order, spins are parallel out to 3.68 Å, and opposed in all of the Mo–Mo pairs at 5.78 Å and in all at 6.05 Å. The real crystal's pattern can be another.", "It isn't an altermagnet, since a translation takes one spin's atoms to the other's, which makes the two spins' bands the same at every k-point. Of the orders that were searched, the best altermagnet lies 116 meV per Mo higher. That compares the best order of each sort on the structure and k-points of the search's rougher runs, and so leaves out what each gains by relaxing."]}}